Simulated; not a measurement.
{"material": "amorphous SiO₂/largely crystalline HfO₂ with an oxide layer of 75% Ta and 25% Zr", "family": "dipole layers between amorphous silica and largely crystalline hafnia", "design": {"dopant": "Zr", "codopant": "Ta", "share": 75}, "added_cations_1e14_per_cm2": {"Ta": 5.44, "Zr": 1.81}, "method": "Learned potentials made this structure. NEP89 quenched the two films, and PET-MAD relaxed them, and then, with every mass set to 25 u, melted the middle of the stack at 5000 K, held it at 3200 K for 4.5 ps, cooled it to 1400 K in 9 ps and then to 100 K, and relaxed it. r²SCAN at 500 eV (PAW, Γ point, dipole correction) then relaxed it for up to 12 steps, towards 0.12 eV/Å. Atoms tagged 0 stayed where the potentials put them, and those tagged 2 moved as one body. The undoped stacks' and crystalline oxides' values were calculated beforehand in the DFT code, with the same PAW files. A threshold shift is the vacuum step of a blank, which is the same stack with a layer of HfO₂, less this stack's.", "check_against_measurements": "This method missed its check: for six elements, differences between mean shifts were 0.32 V off, where 0.25 was allowed and predicting no change gives 0.44. That supports a large change's direction, and not its size. The other quantities are unchecked. No measured shift was compared for Zr.", "limits": "There is no silicon channel, gate metal or fixed charge, and the layer was put at the interface by hand. The potentials have no explicit long-range electrostatics. PET-MAD's energies favour large dipoles more than r²SCAN's do, so it probably exaggerates differences between layers. The slab's free faces can set its gap. The melt's height is fixed by an assumed volume for each oxide, which the added thickness mostly repeats.", "note": "This is one small glass. Its step scatters from glass to glass by 0.6 to 1.2 V, depending on the layer, so only the mean of many is a prediction. A state's shares are as the DFT code divides it among the atoms, and another division would give other shares.", "zero_of_the_shifts": "The blank only adds HfO₂ to HfO₂, which should shift nothing, yet its vacuum step lies 0.26 ± 0.05 V from that of the stack with no layer, for an unknown cause. So the zero of these shifts is unsure by about that much, and those from the blank were mostly more negative than the measured ones. This layer's mean shift is negative from the blank and positive from the stack with no layer, so the calculation doesn't show which way it moves a threshold.", "threshold_shift_of_all_cells_V": {"mean": -0.092, "standard_error": 0.071, "cells": 126, "mean_from_the_stack_with_no_layer": 0.18}, "r2SCAN": {"vacuum_step_hafnia_less_silica_eV": -2.635, "slab_gap_eV": 3.741, "highest_filled_state_shares": {"O": 0.95, "Si": 0.0, "Hf": 0.02, "Ta": 0.01, "Zr": 0.01}, "lowest_empty_state_shares": {"O": 0.38, "Si": 0.0, "Hf": 0.43, "Ta": 0.17, "Zr": 0.01}, "threshold_shift_V": 0.691, "largest_force_left_eV_per_angstrom": 0.097, "dopants": {"Ta": {"effective_coordination_number": 5.52, "oxygen_bond_angstrom": 1.961, "share_of_its_oxygens_on_Si": 0.1, "share_of_its_oxygens_on_Hf": 0.76}, "Zr": {"effective_coordination_number": 5.07, "oxygen_bond_angstrom": 2.075, "share_of_its_oxygens_on_Si": 0.18, "share_of_its_oxygens_on_Hf": 0.91}}, "Si_O_Si_bridges": 45, "oxygens_on_one_Si": 6, "O_O_bonds": 0}, "structure_from_the_learned_potentials": {"cell_angstrom": [10.5, 10.5, 30.0], "elements": "O O O O O Si Si O Si Si Si Si O O O O O O Si O O O Si O Si Si O Si Si O O O O O O Si O O O O Si O O O O Si Si Si O O O Si Si Si O O O O O O O Si O O O Si O O Si Si O O Hf Hf O Hf Hf O Hf O O O O O Hf O O O O Hf O O Hf Hf Hf Hf Hf O Hf O O Hf Hf O O O O O O O O Hf O O Hf O Hf O O O O O Hf O O Hf O O O O O Hf O O O O Hf O Hf O O O Hf O O Ta Ta O O O O O O Ta O Zr O O O O Ta Ta O O O O Ta O Zr O O", "tags": "111000101010110100111100010011000101110011101011010100111101110001110000212121122211121111122121111122212111222222222221211111122122211121121222111111111111111111111111111", "positions_angstrom": [[7.808, 0.117, 10.522], [1.512, 7.556, 10.136], [7.586, 9.806, 15.746], [3.056, 2.138, 5.477], [9.836, 2.84, 7.769], [6.588, 8.017, 8.726], [9.359, 6.722, 12.461], [6.633, 6.939, 7.522], [2.902, 8.231, 9.604], [5.746, 5.693, 7.034], [4.869, 2.15, 11.244], [9.728, 3.36, 6.215], [10.05, 9.309, 10.229], [2.608, 6.94, 12.686], [7.892, 8.933, 8.572], [6.494, 8.907, 12.166], [4.562, 0.267, 6.644], [6.863, 2.815, 7.71], [6.412, 7.327, 11.738], [10.266, 0.484, 12.176], [5.289, 0.573, 11.222], [6.356, 7.286, 10.122], [1.737, 2.535, 6.31], [1.404, 1.349, 7.386], [3.181, 6.99, 6.89], [0.954, 6.028, 10.209], [0.522, 5.616, 8.719], [4.098, 9.515, 7.511], [0.054, 9.443, 11.783], [3.62, 9.024, 13.878], [2.936, 9.624, 8.662], [5.341, 8.984, 8.4], [10.031, 4.957, 6.34], [9.051, 2.651, 12.108], [1.696, 6.51, 6.488], [10.438, 1.965, 11.55], [3.716, 8.54, 10.997], [4.028, 5.91, 14.638], [3.284, 7.019, 8.524], [5.412, 4.876, 8.395], [2.95, 8.532, 12.499], [0.271, 1.823, 9.95], [5.219, 2.714, 12.689], [1.871, 3.975, 7.079], [3.31, 2.488, 10.919], [6.883, 3.196, 6.115], [2.407, 3.661, 11.588], [8.262, 2.097, 13.421], [3.531, 8.483, 6.388], [9.377, 10.406, 17.476], [0.426, 2.668, 5.354], [3.807, 5.921, 13.044], [5.512, 3.273, 8.51], [0.095, 1.511, 8.342], [10.236, 6.035, 11.277], [7.787, 6.593, 12.135], [1.999, 4.845, 10.571], [9.566, 6.016, 13.911], [6.562, 4.777, 5.985], [1.604, 9.345, 12.16], [7.22, 0.871, 12.991], [8.803, 9.95, 9.411], [9.449, 0.382, 8.244], [4.343, 6.039, 6.31], [8.344, 2.953, 5.507], [6.708, 10.456, 11.724], [5.688, 2.858, 10.038], [5.185, 6.455, 12.353], [0.892, 5.282, 7.18], [4.426, 1.811, 6.268], [4.299, 2.592, 7.691], [5.72, 2.302, 5.42], [7.406, 1.784, 24.215], [0.546, 7.989, 20.546], [2.153, 0.641, 24.635], [2.262, 5.311, 19.155], [3.905, 1.791, 24.215], [5.675, 9.342, 20.979], [7.073, 3.77, 16.761], [2.15, 5.894, 24.643], [0.402, 3.044, 22.636], [9.153, 8.334, 24.584], [3.933, 1.303, 18.939], [7.404, 6.066, 19.415], [3.917, 7.967, 20.563], [5.658, 0.64, 24.638], [6.915, 8.794, 18.842], [3.272, 4.434, 12.72], [4.045, 6.565, 18.921], [7.389, 7.829, 20.539], [9.248, 1.379, 14.547], [0.4, 5.569, 22.828], [3.9, 7.044, 24.213], [1.061, 8.356, 17.178], [9.153, 9.702, 23.106], [2.258, 0.191, 19.244], [7.392, 2.657, 20.503], [5.217, 3.881, 15.82], [5.575, 0.006, 19.204], [5.755, 4.142, 21.013], [9.15, 5.892, 24.646], [0.402, 1.787, 24.216], [5.654, 9.705, 23.11], [5.599, 6.777, 20.825], [5.652, 5.896, 24.642], [2.137, 4.161, 20.959], [6.665, 1.749, 16.287], [2.134, 9.429, 20.996], [7.405, 0.319, 22.818], [5.652, 3.082, 24.59], [9.154, 3.079, 24.598], [2.152, 9.708, 23.106], [2.15, 8.335, 24.578], [0.402, 8.295, 22.626], [7.403, 7.041, 24.215], [0.402, 0.322, 22.82], [9.152, 4.451, 23.123], [7.412, 3.042, 22.637], [5.649, 8.337, 24.584], [2.18, 6.824, 20.661], [3.904, 8.296, 22.626], [3.819, 9.29, 19.137], [0.443, 2.869, 20.506], [10.488, 7.887, 15.649], [2.697, 5.11, 17.163], [3.878, 9.568, 15.884], [9.1, 9.439, 20.819], [7.408, 8.291, 22.628], [3.902, 5.568, 22.83], [8.766, 5.117, 16.851], [3.906, 0.322, 22.822], [5.653, 4.456, 23.12], [2.155, 3.082, 24.59], [6.815, 3.65, 18.781], [9.09, 4.177, 20.731], [4.005, 4.094, 19.188], [0.401, 7.043, 24.212], [0.438, 1.343, 19.059], [3.94, 2.646, 20.559], [9.152, 0.636, 24.636], [9.221, 1.655, 20.786], [7.405, 5.568, 22.829], [2.15, 4.455, 23.119], [3.905, 3.044, 22.633], [2.768, 7.619, 16.522], [6.902, 8.494, 16.822], [5.586, 5.337, 19.397], [7.535, 0.898, 19.161], [0.509, 9.319, 19.031], [7.432, 3.168, 14.305], [7.387, 7.228, 15.239], [0.487, 4.225, 18.977], [9.338, 6.935, 20.537], [9.36, 0.252, 19.372], [8.802, 2.609, 17.182], [9.356, 5.541, 18.975], [2.178, 1.64, 20.753], [0.663, 6.772, 18.586], [1.11, 2.893, 12.174], [5.475, 10.005, 17.211], [8.47, 1.05, 16.226], [4.121, 6.076, 16.464], [8.601, 7.589, 17.429], [5.834, 5.577, 17.43], [2.2, 10.071, 17.102], [5.679, 1.573, 20.736], [9.044, 6.63, 15.671], [5.162, 7.835, 16.228], [5.379, 2.319, 14.631], [4.182, 0.868, 15.133], [9.732, 8.311, 12.598]]}, "structure_after_r2SCAN": {"cell_angstrom": [10.5, 10.5, 30.0], "elements": "O O O O O Si Si O Si Si Si Si O O O O O O Si O O O Si O Si Si O Si Si O O O O O O Si O O O O Si O O O O Si Si Si O O O Si Si Si O O O O O O O Si O O O Si O O Si Si O O Hf Hf O Hf Hf O Hf O O O O O Hf O O O O Hf O O Hf Hf Hf Hf Hf O Hf O O Hf Hf O O O O O O O O Hf O O Hf O Hf O O O O O Hf O O Hf O O O O O Hf O O O O Hf O Hf O O O Hf O O Ta Ta O O O O O O Ta O Zr O O O O Ta Ta O O O O Ta O Zr O O", "tags": "111000101010110100111100010011000101110011101011010100111101110001110000212121122211121111122121111122212111222222222221211111122122211121121222111111111111111111111111111", "positions_angstrom": [[7.862, 0.12, 10.544], [1.544, 7.553, 10.162], [8.058, 9.713, 15.552], [3.056, 2.138, 5.477], [9.836, 2.84, 7.769], [6.588, 8.017, 8.726], [9.431, 6.704, 12.395], [6.633, 6.939, 7.522], [2.917, 8.231, 9.589], [5.746, 5.693, 7.034], [4.92, 2.167, 11.26], [9.728, 3.36, 6.215], [10.083, 9.287, 10.212], [2.688, 6.936, 12.711], [7.892, 8.933, 8.572], [6.571, 8.935, 12.209], [4.562, 0.267, 6.644], [6.863, 2.815, 7.71], [6.49, 7.358, 11.744], [10.343, 0.469, 12.121], [5.347, 0.59, 11.282], [6.438, 7.316, 10.138], [1.737, 2.535, 6.31], [1.404, 1.349, 7.386], [3.181, 6.99, 6.89], [0.983, 6.025, 10.182], [0.522, 5.616, 8.719], [4.098, 9.515, 7.511], [0.136, 9.42, 11.752], [3.82, 8.993, 13.789], [2.936, 9.624, 8.662], [5.341, 8.984, 8.4], [10.031, 4.957, 6.34], [9.122, 2.655, 11.982], [1.696, 6.51, 6.488], [10.526, 1.951, 11.504], [3.769, 8.528, 10.957], [4.3, 5.831, 14.53], [3.284, 7.019, 8.524], [5.412, 4.876, 8.395], [3.04, 8.517, 12.46], [0.364, 1.823, 9.922], [5.301, 2.758, 12.697], [1.871, 3.975, 7.079], [3.358, 2.48, 10.939], [6.883, 3.196, 6.115], [2.446, 3.662, 11.578], [8.416, 2.153, 13.344], [3.531, 8.483, 6.388], [9.947, 10.34, 17.223], [0.426, 2.668, 5.354], [3.901, 5.909, 12.983], [5.512, 3.273, 8.51], [0.095, 1.511, 8.342], [10.208, 6.034, 11.158], [7.842, 6.611, 12.181], [2.02, 4.841, 10.564], [9.805, 5.882, 13.741], [6.562, 4.777, 5.985], [1.685, 9.345, 12.179], [7.296, 0.95, 13.012], [8.825, 9.932, 9.406], [9.449, 0.382, 8.244], [4.343, 6.039, 6.31], [8.344, 2.953, 5.507], [6.777, 10.484, 11.75], [5.715, 2.855, 10.036], [5.242, 6.47, 12.261], [0.892, 5.282, 7.18], [4.426, 1.811, 6.268], [4.299, 2.592, 7.691], [5.72, 2.302, 5.42], [7.977, 1.588, 23.997], [1.101, 7.81, 20.333], [2.724, 0.444, 24.416], [2.813, 5.152, 18.966], [4.476, 1.594, 23.996], [6.238, 9.177, 20.767], [7.548, 3.726, 16.533], [2.721, 5.698, 24.424], [0.973, 2.847, 22.418], [9.724, 8.137, 24.366], [4.482, 1.146, 18.728], [7.989, 5.929, 19.225], [4.487, 7.806, 20.336], [6.228, 0.444, 24.42], [7.404, 8.61, 18.625], [3.32, 4.438, 12.69], [4.623, 6.406, 18.71], [7.963, 7.676, 20.321], [9.475, 1.429, 14.389], [0.971, 5.373, 22.61], [4.471, 6.848, 23.994], [1.516, 8.194, 16.982], [9.724, 9.505, 22.887], [2.815, 0.025, 19.021], [7.946, 2.487, 20.266], [5.519, 3.881, 15.792], [6.131, -0.149, 18.984], [6.331, 3.967, 20.809], [9.721, 5.696, 24.427], [0.973, 1.59, 23.997], [6.225, 9.509, 22.891], [6.166, 6.611, 20.638], [6.223, 5.7, 24.423], [2.718, 3.973, 20.753], [7.054, 1.703, 16.147], [2.694, 9.248, 20.774], [7.976, 0.122, 22.599], [6.223, 2.886, 24.371], [9.724, 2.882, 24.379], [2.723, 9.511, 22.888], [2.72, 8.139, 24.36], [0.973, 8.099, 22.407], [7.974, 6.845, 23.996], [0.973, 0.126, 22.601], [9.723, 4.255, 22.904], [7.983, 2.845, 22.418], [6.22, 8.14, 24.366], [2.75, 6.661, 20.454], [4.474, 8.1, 22.408], [4.374, 9.132, 18.914], [1.017, 2.674, 20.296], [11.083, 7.633, 15.391], [3.181, 4.956, 17.013], [4.294, 9.404, 15.745], [9.623, 9.271, 20.591], [7.978, 8.094, 22.41], [4.473, 5.372, 22.611], [9.304, 5.023, 16.73], [4.477, 0.126, 22.604], [6.224, 4.26, 22.902], [2.725, 2.885, 24.371], [7.355, 3.528, 18.584], [9.647, 3.994, 20.534], [4.581, 3.952, 18.985], [0.972, 6.847, 23.993], [1.008, 1.19, 18.837], [4.502, 2.485, 20.331], [9.722, 0.439, 24.417], [9.775, 1.477, 20.548], [7.976, 5.372, 22.61], [2.721, 4.258, 22.9], [4.475, 2.848, 22.414], [3.247, 7.479, 16.463], [7.367, 8.373, 16.594], [6.168, 5.196, 19.21], [8.091, 0.746, 18.885], [1.013, 9.169, 18.844], [7.678, 3.274, 14.255], [7.85, 7.097, 15.11], [1.057, 4.046, 18.8], [9.908, 6.75, 20.373], [9.935, 0.09, 19.128], [9.25, 2.544, 16.994], [9.92, 5.338, 18.821], [2.742, 1.466, 20.545], [1.174, 6.61, 18.414], [1.166, 2.878, 12.182], [5.978, 9.867, 17.002], [8.853, 0.971, 16.09], [4.641, 5.877, 16.323], [9.171, 7.597, 17.183], [6.45, 5.51, 17.251], [2.653, 9.932, 16.934], [6.245, 1.406, 20.51], [9.544, 6.518, 15.532], [5.613, 7.686, 16.017], [5.624, 2.278, 14.589], [4.546, 0.767, 15.083], [9.829, 8.283, 12.58]]}, "run_times": ["melt and quench of 2 cells with the learned potential PET-MAD, 64 runs (171 atoms): 2,105 to 7,622 s each on 4 vCPUs (AMD EPYC, Intel Xeon).", "r²SCAN relaxation, 127 runs (171 atoms): 131 to 678 s each on 16 vCPUs (AMD EPYC, Intel Xeon).", "HSE06 single point, 4 runs (171 atoms): 549 to 724 s each on 16 vCPUs (AMD EPYC)."]}